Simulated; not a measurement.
{"formula": "Cs2La2US6", "space_group": "C2/m", "property": "effective masses", "method": {"name": "r²SCAN+rVV10 without spin–orbit coupling or phonons, as the bare bands' conductivity masses, averaged over each edge's carriers at 300 K", "program": "The DFT code and BoltzTraP2 26.3.1"}, "notes": ["A carrier's mass is the harmonic mean over directions.", "The distance to the next band is the least at one k-point, among the states within 0.1 eV of the edge.", "The masses are averaged over magnetic domains.", "The moments are held in their order, which a real crystal may have lost at 300 K. Another order, even of nearly the same energy, can halve or double a heavy mass.", "Values are capped at 50 mₑ. A heavier mass is only rough, and the interpolation's noise can make it far too light.", "In reality an actinide's 5f bands are much changed by spin–orbit coupling and by correlation, which are left out, so the figures for any edge that is made of them are only a rough guide.", "The remaining notes are on the crystal's structure and ground state.", "A partly filled 5f shell has several states in r²SCAN, and a calculation can end in one that is up to 0.1 eV per atom above the lowest, with another gap and another ranking of the magnetic orders.", "The ground state's moments on uranium are the spins alone, without the orbital moments that spin–orbit coupling brings. The real moments on uranium, and their order, may be quite different, or they may vanish.", "r²SCAN puts the filled 5f levels of uranium too high and the empty ones too low, so the real gap may be much wider than r²SCAN's.", "r²SCAN+rVV10 can choose the wrong magnetic order, or give one to a crystal that really has none."], "caution": "Some of these results are doubtful; see the notes after them.", "values": {"electron_mass_mₑ": 7.0, "electron_masses_by_direction_mₑ": {"along a": 4.1, "along b": 5.6, "normal to the ab plane": "over 50"}, "electron_density_of_states_mass_mₑ": 6.4, "effective_density_of_conduction_states_at_300_K_per_cm3": 4.1e+20, "distance_to_the_next_conduction_band_of_its_spin_eV": 0.17, "hole_mass_mₑ": 30, "hole_masses_by_direction_mₑ": {"along b": 15, "at 3° from a": 38, "at 3° from the normal to the ab plane": "over 50"}, "hole_density_of_states_mass_mₑ": 11, "effective_density_of_valence_states_at_300_K_per_cm3": 8.9e+20, "distance_to_the_next_valence_band_of_its_spin_eV": 0.05}, "structure": {"cell": {"a": 7.316, "b": 12.611, "c": 8.482, "beta": 107}, "sites": [["Cs", "4g", 0, 0.1702, 0], ["La", "4h", 0, 0.3339, 0.5], ["U", "2c", 0, 0, 0.5], ["S", "4i", 0.2513, 0, 0.3194], ["S", "8j", 0.2186, 0.1597, 0.6808]], "relaxed_in": "r²SCAN+rVV10", "starting_structure": "a calculated one from the Alexandria database"}, "ground_state": {"method": "r²SCAN+rVV10", "program": "dft", "energy_above_hull_meV_per_atom": 32, "magnetic_order": "antiferromagnetic"}, "notes_on_the_results": {"notes": ["Electrons: 4.06 mₑ along a, 5.56 along b and 440 normal to the ab plane, with a harmonic mean of 7.00. Their density-of-states mass, with all bands and valleys, is 6.39 mₑ. At the edge's own wavevector, the next band of its spin lies 0.31 eV higher. Among the states within 0.1 eV of the edge, that vertical distance falls to about 0.17 eV.", "Holes: 14.6 mₑ along b, 38.2 at 3° from a and 180 at 3° from the normal to the ab plane, with a harmonic mean of 30.0. Their density-of-states mass, with all bands and valleys, is 10.8 mₑ. At the edge's own wavevector, the next band of its spin lies 0.08 eV lower. Among the states within 0.1 eV of the edge, that vertical distance falls to about 0.05 eV.", "The gap of these bands, 0.89 eV, is well under HSE06's, 2.72, so their edges may be other states than the real ones, or have other shapes.", "The magnetic cell is twice as large as the crystal's primitive cell. That folds the bands, so the next band can be the same one, brought from another wavevector.", "The remaining notes are on the crystal's structure and ground state.", "In its magnetic order, a distortion strains the crystal by up to 0.2%, which is averaged out in the structure that is given."], "on_the_method": {"known_error": "We have no test on magnets or on bands as narrow as its electrons' and holes', whose masses depend strongly on the functional, and whose real carriers often hop as small polarons."}}, "run_times": {"this_property": ["r²SCAN+rVV10 single point with band energies, 4 runs (22 atoms, 64 k-points, spin-polarised): from 82 s (bands at 46 k-points) to 2.9 min (bands at 320 k-points) on 16 vCPUs (AMD EPYC), summing to 8.7 min.", "BoltzTraP2, band interpolation and Boltzmann transport (22 atoms, 10 bands, 238 irreducible k-points): 3 s on 4 vCPUs (AMD EPYC).", "Together these used 2.3 vCPU-hours."]}}